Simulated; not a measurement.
{"fragment": "WOF3", "formula": "WOF3", "covered_by": "O*, 16 in the cell, or 12.9 a nm²", "face": "tetragonal WSi₂(112)", "about": "Part of a network of reactions for the thermal atomic layer deposition of WSi2 on itself. The slab was cut from the crystal at rev-vdW-DF2's lattice (a = 3.226, c = 7.858 Å), and is 8.4 Å thick, with its lowest 57% of atoms held and Si outermost. In rev-vdW-DF2 it had the lowest surface energy of 19 endings of 9 low-index faces that aren't polar, each in its smallest cell, at chemical potentials midway between those of the film's equilibria with its two neighbouring solids. In rev-vdW-DF2's tests of this slab with Cl, CO and an adatom, a finer k-mesh than the energies' moved an energy of adsorption by up to 0.005 eV (0.3%), a wider cell (where the site was the same) by 0.04 eV (2.4%), and more held layers by 0.09 eV (5.5%), where the percentages are of those energies' mean size. Its outer atoms shift off their symmetric places, in patterns that lie within 0.02 eV a cell of one another. The film is taken to be this form of the crystal, though it may grow in another, or be amorphous.", "method": "Plane-wave PAW DFT in our DFT code. rev-vdW-DF2 made the structures and vibrations, from starts that learned potentials proposed, and r²SCAN+rVV10, optB88-vdW and RPBE are single points on those structures. optB88-vdW is close kin to rev-vdW-DF2, so their agreement shows little. RPBE has no dispersion, so it binds large fragments too weakly, to the slab and to each other. A star marks what is adsorbed. Energies are electronic, with no zero-point energy unless they say so. PET-MAD ran with D3 dispersion. The slab is W24Si60, with its lowest 48 atoms held, in a cell of 1.24 nm² by 25 Å, with a dipole correction. Its k-mesh is 2×2 shifted for structures and 3×3 for energies, which are extrapolated from a Gaussian smearing of 0.2 eV. Each energy had a search for lower electronic states. rev-vdW-DF2's also tested for a magnet, and the other methods have spin only where it found one. In a bond or a structure the slab's atoms are marked (s) and the layer's (l), and z is from the slab's highest atom under the layer alone. Atoms count as bonded within 1.22 times the sum of their covalent radii plus 0.1 Å, and hollows of different stacking aren't told apart. Wavenumbers are with the slab held still, so by the reduced mass the stretch of a bond to one of its atoms is too low, by up to about half where that atom is much the lighter. The layer is held still too, so the stretch of a heavy atom's bond to one of its light atoms can be several times too low. The layer's copies are spectators, and whatever the equation names is added to them. Every structure has that same count, which stay whole on the slab but are arranged anew, and its energy is taken against the layer alone, as its own search arranged it, which needn't be the lowest way. What is added can squeeze the spectators into the rest of a small cell, which can cost more than on a wide face at this coverage. Only a metal atom that is added, bare or in a complex, may bond to spectators, and not if one of its ligands is their like. Any other bond to one counts as another species, and so as another step. Whether such a layer would form, or last at a process's temperature, isn't tested here.", "the_layer_alone_in_rev-vdW-DF2": {"copies_by_their_bonds": {"O to 2 Si": 12, "O to 2 Si and 1 W": 3, "O to 1 Si and 1 W": 1}, "copies_under_a_slab_atom": 3, "it_rebuilds_the_face": "It moves atoms of the slab by up to about 1.7 Å."}, "known_errors": ["Against 9 binding energies of H, O and small molecules on Ru, Rh and Ir, derived from measurements, the mean absolute error was 0.33 eV (29% of the mean size) in rev-vdW-DF2, 0.49 (43%) in r²SCAN+rVV10, 0.33 (29%) in optB88-vdW and 0.29 (25%) in RPBE. In rev-vdW-DF2, all of them were too strong. RPBE's error is mostly that of NH₃ and two alkanes, which it binds too weakly or not at all. In rev-vdW-DF2, 7 differences between them of over 0.2 eV (0.61 on average) were 25% off, and 100% had the right sign. So rev-vdW-DF2 missed our pass mark (0.2 eV and 25%, with differences under 50% off and 85% right in sign). Trends between faces are barely tested. No measured case had a halogen, a precursor or a large ligand, or was on Mo or a compound.", "In all 26 whole reactions that were checked against tabulated enthalpies (of metal halides, carbonyls and RuO₄), all four methods put the way from the gaseous precursor to the film too far uphill, by a mean 1.6 to 1.9 eV a molecule (47% to 57% of the mean size). Their spread doesn't show this error, and how it's shared among the steps is unknown.", "That check is of clean faces. Among spectators only two values were checked, water's binding among O on Ru and CO's barrier to burning among O on Rh (with 0.44 of a layer, against the measured 0.5), and the mean absolute error was 0.18 eV (20% of the mean size) in rev-vdW-DF2, 0.33 (37%) in r²SCAN+rVV10, 0.18 (21%) in optB88-vdW and 0.27 (30%) in RPBE. These are too few for a pass.", "A lower arrangement may exist. A fragment that is no step's reactant has seldom had such a start.", "Of 161 random states and tops on covered faces, a search twice as long from another seed found one lower by over 0.1 eV for 29 (18%), by 1.12 eV at most, and only a higher one for 25. It found one for 1 of the 2 that had none.", "In 14 random cases with no spin in the narrower cells, VASP's r²SCAN+rVV10 gave the saddles' heights over their two ends within 0.008 eV of this program's on average (1.0% of their mean size), and 0.04 eV at worst."], "search": "The learned potential PET-MAD relaxed 124 starts, and then 64 changes to the lowest. Some were set aside, as it bonded to a spectator (50 starts); it broke up (15 starts); one of the slab's atoms left its site (8 starts); two spectators came within bonding distance (1 start). Another learned potential relaxed the lowest again. DFT relaxed 4 of the proposed structures. The given state is from one that was taken from the path of a step.", "reaction": "WOF3(g) → WOF3*", "its_energy_eV": {"covered": {"rev-vdW-DF2": -1.97, "r²SCAN+rVV10": -2.87, "optB88-vdW": -1.78, "RPBE": -0.01, "range": "2.86 eV, 173% of their mean size (1.09 eV without RPBE)", "signs": "too near zero to tell"}, "clean": {"rev-vdW-DF2": -3.36, "r²SCAN+rVV10": -3.66, "optB88-vdW": -3.38, "RPBE": -2.21}}, "rise_from_the_clean_face_eV": {"rev-vdW-DF2": 1.39, "r²SCAN+rVV10": 0.79, "optB88-vdW": 1.6, "RPBE": 2.2, "range": "1.41 eV, 94% of their mean size (0.81 eV without RPBE)", "signs": "agree"}, "in_rev-vdW-DF2": {"bonded": "W to 5 Si and 1 W; F to 1 Si (×2); O to 2 Si", "bonded_on_the_clean_face": "W to 2 Si and 1 W; F to 1 Si; O to 1 Si", "bonds_to_the_slab_Å": {"W1–Si(s)": [2.55, 2.7, 2.83, 2.94, 3.09], "W1–W(s)": [2.58], "F2–Si(s)": [1.68], "F3–Si(s)": [1.68], "O5–Si(s)": [1.69, 1.73]}, "own_bonds_Å": {"W1–F2": 2.28, "W1–F3": 2.36, "W1–F4": 1.89, "W1–O5": 2.18}, "bader_charge_e": -2.53, "bader_charges_e": {"W1": 1.23, "F2": -0.81, "F3": -0.83, "F4": -0.58, "O5": -1.54}, "work_function_eV": {"the_layer_alone": 5.9, "with_it": 6.21}, "to_the_nearest_spectators_Å": ["F2–O(l) 2.51", "F2–O(l) 2.56", "F3–O(l) 2.58"], "structure_Å": "W1 0.00 0.00 0.07; F2 0.03 -2.10 0.95; F3 -1.93 0.54 1.32; F4 0.68 -0.03 1.84; O5 0.65 2.04 0.50; Si(s) -0.79 0.06 -2.50; W(s) 1.66 -0.78 -1.74; Si(s) -2.05 -1.52 -1.17; Si(s) 2.07 1.46 -0.19; Si(s) -2.96 0.91 0.04; Si(s) 1.21 -2.67 -0.10; Si(s) -0.31 3.36 -0.07; O(l) -1.90 -2.94 -0.41; O(l) 0.52 -4.14 -0.52; O(l) -4.40 1.13 0.82"}, "doubts": ["Some of these results are doubtful; see the notes after them."], "notes_on_the_results": {"doubts": ["WOF3*, with the layer, moves an atom of the slab by about 1.73 Å, so it doesn't simply lie on the face as that was cut.", "In rev-vdW-DF2 2 of 5 starts of WOF3* on the clean face didn't stay as they were. The lowest of those became WOF2* + F*, 0.30 eV below the given state, which may be short-lived."]}, "run_times": ["a search for a fragment's layers with the learned potential PET-MAD (113 atoms): 4,256 s on 16 vCPUs (AMD EPYC).", "anneals by molecular dynamics, and relaxations with a learned potential, and not DFT (100 atoms): 118 s on one shared H100.", "relaxations with a learned potential, and not DFT, 2 runs (100 to 105 atoms): 2 s each on one shared H100.", "rev-vdW-DF2 relaxation of a slab in our DFT code, 7 runs (100 to 105 atoms): 84 to 319 s each on 16 vCPUs (AMD EPYC, Intel Xeon).", "rev-vdW-DF2 single point on a slab in our DFT code, with a search for lower electronic states, 3 runs (100 to 105 atoms): 46 to 299 s each on 16 vCPUs (AMD EPYC, Intel Xeon).", "a search for a fragment's poses with the learned potential PET-MAD (89 atoms): 938 s on 16 vCPUs (AMD EPYC).", "a search for a fragment's poses among spectators with the learned potential PET-MAD (105 atoms): 1,061 s on 16 vCPUs (AMD EPYC).", "r²SCAN+rVV10 single point on a slab in our DFT code, with a search for lower electronic states, 2 runs (100 to 105 atoms): 146 to 278 s each on 16 vCPUs (AMD EPYC, Intel Xeon).", "optB88-vdW single point on a slab in our DFT code, with a search for lower electronic states, 2 runs (100 to 105 atoms): 60 to 61 s each on 16 vCPUs (AMD EPYC).", "RPBE single point on a slab in our DFT code, with a search for lower electronic states, 2 runs (100 to 105 atoms): 41 to 56 s each on 16 vCPUs (AMD EPYC, Intel Xeon).", "rev-vdW-DF2 force constants of an adsorbate by finite differences in our DFT code (105 atoms): 587 s on 16 vCPUs (Intel Xeon)."]}